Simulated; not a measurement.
{"property": "capture of carriers at a defect's level", "host": "α-quartz SiO₂", "formula": "SiO2", "space_group": "P3_221", "defect": "C on a site of O next to S on a site of O", "symbol": "C_O–S_O", "level": "(+2/+1)", "method": "Every value is calculated by DFT, and not measured, in our plane-wave PAW DFT code. Each is under its method's name: the screened hybrid HSE06; DD-r²SCAN, which is r²SCAN with a share of 1/ε∞ = 0.417 of unscreened exact exchange; the middle-range hybrid HISS; or plain r²SCAN, whose gap is too narrow. The cell has 144 sites, on r²SCAN's lattice, with one mean-value k-point and smooth cutoffs centred on 510 eV (HSE06 and HISS) and 540 eV (DD-r²SCAN and r²SCAN). Each charge's start came from a search of many sites, shapes and spins in r²SCAN and HSE06, on an earlier build. HSE06 relaxed those starts. To find two states that a downhill path joins, one charge's structure is then given the other charge and relaxed. Each method relaxed both states at those spins, and followed each along the line through the minima, with closed shells kept unpolarised. Lower electronic states were searched for at both minima's structures, and not at the other points. The points take a looser SCF tolerance than the default, which moved a test's energy by under 0.2 meV. Where the carrier leaves its orbital on the defect, the difference of the two curves is extended as a straight line. Levels have Kumagai and Oba's correction (Phys. Rev. B 89, 195205), and count from that method's own band edges. The ions beyond the cell are added, as a second vibration that a point charge displaces, to the relaxation energies, Huang–Rhys factors, light, barriers and cross-sections. Cross-sections follow Alkauskas, Yan and Van de Walle (Phys. Rev. B 90, 075202), on each method's anharmonic curves. All take HSE06's electron–phonon coupling with the bands within 26 meV of the edge, uncorrected for the cell's charge, and a point charge's Sommerfeld factor at HSE06's harmonic mean mass. That analysis is by our own code. There is no spin–orbit coupling, dispersion term, vibrational entropy or narrowing of the gap by vibrations.", "lab_check": {"result": "This kind missed most of the marks that were set before it was compared with measurements. Only its levels passed. The figures are HSE06's, mostly for Si, Ge and GaN, and no gate oxide or silicon nitride was checked.", "levels": "Passed in HSE06 and DD-r²SCAN, and missed in the other two. 55 of 57 were found, and missed by 0.13 eV on average (10% of the gap), and by up to 0.67. DD-r²SCAN's missed by 0.13, HISS's by 0.18 and r²SCAN's by 0.28. Differences within a host missed by 0.14 eV, which is 90% of their mean size, though those over 0.2 eV had the right sign in 93% of pairs. The only three in oxides (Ga₂O₃ and ZnO) were all about 0.4 eV too shallow (34 to 71% of their depth). HSE06's gaps of GaN and AlN are 8% too narrow, and the other hybrids' 5 to 16% too wide. Oxides' gaps may be further off.", "relaxation_energies": "Missed. 20 were too large by 0.17 eV on average (53% of the measured mean), as an offset and not a factor, and the other hybrids' were larger still. In GaN about 0.07 eV of that comes from how the measured ones are defined. Changes within a host were good to 28%, and those over 0.1 eV had the right sign in 96% of pairs. Ten phonon energies were 37% too low, largely as they leave out the ions beyond the cell.", "light": "Missed. All 16 energies were too low, by 0.45 eV on average (17%; DD-r²SCAN's missed by 12% and HISS's by 11%) and by up to 1.3 in ZnO, though changes over 0.2 eV within a host all had the right sign. Ten widths in GaN were within 11% on average, but their order was unreliable.", "cross_sections": "Missed badly. 30 of 44 got a value. The 16 that release under three times their relaxation energy were off by a median factor of 10, and by up to 10⁵. The other 14 were off by a median factor of about 6,000, and by up to 10¹⁰ or more, nearly all too low, as were all 7 at attractive centres.", "barriers": "Missed. The cross-sections' own had a value for only 11, which missed by 0.02 eV on average, or as much as their size. Of the 16 classical barriers on the curves, 8 were under 0.1 eV, and the rest were 0.12 to 2.3 eV. So a high barrier or a small cross-section here doesn't show that the real capture is slow."}, "known_error": "A random sample, of 69 levels of 25 defects, was repeated in HSE06 in a cell about twice as large, at one k-point. In gaps over 2 eV the levels moved by 0.3% of the gap on average, the relaxation energies by 1.5% of their mean and the barriers by 5% of theirs. In narrower gaps those were 1.3%, 7% and 27%, the last mostly in a few cases. Cross-sections typically moved under twofold, but at worst by over 10⁵ (in Ge). By the later, fuller set of those repeats, about one in nine distances between the minima, and one in seven Huang–Rhys factors, moved by 10% or more. Searching 26 crossings in all coordinates changed their barriers by about 20% of their mean, and lowered 5 by over 0.1 eV. In a small cell, VASP's HSE06 repeated 172 sums of the two relaxation energies to 0.3% of their mean in the wider gaps, and to 0.5% in the narrower. In one more it ended in another electronic state, and was 55% higher. A barrier that rests on an extended curve is rough. Searching 61 defects again, with three times the random moves, found a lower state at 7 of their 183 stable charges (4%).", "definitions": "Q is the mass-weighted distance along the straight line from the higher charge's minimum (x = 0) to the lower's (x = 1). A charge's relaxation energy is its energy at the other's structure above its own minimum. Its phonon energy is from the cell's curvature along Q about that minimum, and its Huang–Rhys factor counts the phonons in its relaxation. A barrier on the curves is the least classical energy at which the two states meet, with the carrier at its band's edge. Tunnelling or a crossing off the line can make a real activation energy far lower, and a repulsive centre's field adds to it. Marcus's is (released − λ)²/4λ, for the mean relaxation energy λ, where the two are within twofold. A capture is inverted if it releases more than the final charge's relaxation energy. Light's energies are vertical ones, between the level and that band's edge. They're given where they lie in the gap and both charges keep the carrier on the defect, and don't show that it glows. A width is at half height, for a Gaussian. It takes one vibration along the line for all those in the cell, and so is narrower than they would give wherever soft and stiff ones both take part. A cross-section is for direct capture by many phonons alone, into one final structure, and is the coefficient over √(3kT/m), with the density-of-states mass. It leaves out capture through excited or hydrogen-like states, other vibrations, Auger capture and light, so a real one can be far larger. The carrier is taken to be in its band, though many oxides trap holes by themselves. A host's atom between the sites, with an empty site beside it, has sometimes just swung aside by about 1 Å, with its bonds whole. A small v is a vacancy.", "notes_with_values_in_HSE06_unless_they_name_another_method": ["Some of these results are doubtful; see the notes after them."], "band_gap_eV": {"HSE06": 7.82, "DD-r²SCAN": 10.58, "HISS": 8.97, "r²SCAN": 6.61}, "level_above_valence_band_eV": {"HSE06": 1.28, "DD-r²SCAN": 2.71, "HISS": 1.8, "r²SCAN": 0.46}, "distance_between_the_minima_u½Å": {"HSE06": 3.52, "DD-r²SCAN": 5.01, "HISS": 3.97, "r²SCAN": 3.25}, "longest_move_of_an_atom_Å": {"HSE06": 0.32, "DD-r²SCAN": 0.48, "HISS": 0.34, "r²SCAN": 0.31}, "part_of_each_relaxation_energy_from_ions_beyond_the_cell_eV": 0.33, "states": [{"charge": 2, "net_spin_μB": 0, "structure_in_HSE06": "One C lies between the sites, with 1 S at 1.64 Å and 2 Si at 1.93 Å. One S lies 0.76 Å from a 2-fold site of O, with 1 C at 1.64 Å, 2 Si at 2.23 to 2.57 Å and 2 O at 2.83 to 2.87 Å. A 2-fold site of O is empty, 1.04 Å from the C and 2.64 Å from the S. Those two atoms are 1.64 Å apart.", "relaxation_energy_eV": {"HSE06": 1.24, "DD-r²SCAN": 1.41, "HISS": 1.36, "r²SCAN": 1.1}, "phonon_energy_meV": {"HSE06": 24, "DD-r²SCAN": 19, "HISS": 23, "r²SCAN": 25}, "Huang_Rhys_factor": {"HSE06": 40.0, "DD-r²SCAN": 61.0, "HISS": 48.0, "r²SCAN": 33.0}}, {"charge": 1, "net_spin_μB": 1, "structure_in_HSE06": "One C lies between the sites, with 1 S at 1.76 Å and 2 Si at 1.86 to 1.87 Å. One S lies 0.77 Å from a 2-fold site of O, with 1 C at 1.76 Å and 2 Si at 2.18 to 2.28 Å. A 2-fold site of O is empty, 1.07 Å from the C and 2.76 Å from the S. Those two atoms are 1.76 Å apart.", "relaxation_energy_eV": {"HSE06": 1.43, "DD-r²SCAN": 1.82, "HISS": 1.61, "r²SCAN": 1.3}, "phonon_energy_meV": {"HSE06": 29, "DD-r²SCAN": 29, "HISS": 29, "r²SCAN": 29}, "Huang_Rhys_factor": {"HSE06": 40.0, "DD-r²SCAN": 55.0, "HISS": 46.0, "r²SCAN": 36.0}}], "electron_capture": {"reaction": "C_O–S_O(+2) + e⁻ → C_O–S_O(+1)", "centre": "attractive", "energy_released_eV": {"HSE06": 6.54, "DD-r²SCAN": 7.87, "HISS": 7.18, "r²SCAN": 6.14}, "barrier_rests_on_an_extended_curve_in": "HSE06, DD-r²SCAN, HISS and r²SCAN", "barrier_on_the_curves_eV": {"HSE06": "over 2.5", "DD-r²SCAN": "over 2.5", "HISS": "over 2.5", "r²SCAN": "over 2.5"}, "Marcus's_barrier_eV": {"HSE06": "over 2.5", "DD-r²SCAN": "over 2.5", "HISS": "over 2.5", "r²SCAN": "over 2.5"}, "emitted_light_eV": {"HSE06": 5.11, "DD-r²SCAN": 6.04, "HISS": 5.57, "r²SCAN": 4.84}, "its_width_at_0_K_eV": {"HSE06": 0.62, "DD-r²SCAN": 0.61, "HISS": 0.63, "r²SCAN": 0.61}, "absorbed_light_that_frees_the_carrier_eV": {"HSE06": 7.78, "DD-r²SCAN": 9.28, "HISS": 8.54}, "doubts_on_the_cross_section": "In HSE06 the capture releases over three times its relaxation energy, where one vibration gives far too little, and other routes usually take over. An attractive centre often captures much faster through its hydrogen-like states.", "direct_multiphonon_cross_section_at_300_K_cm²": {"HSE06": "under 1e-24", "DD-r²SCAN": "under 1e-24", "HISS": "under 1e-24", "r²SCAN": "under 1e-24"}, "in_HSE06": {"coupling_eV_per_u½Å": 0.065, "coupling_taken_at": "C_O–S_O(+1)", "Sommerfeld_factor_at_300_K": 51.0}}, "hole_capture": {"reaction": "C_O–S_O(+1) + h⁺ → C_O–S_O(+2)", "centre": "repulsive", "energy_released_eV": {"HSE06": 1.28, "DD-r²SCAN": 2.71, "HISS": 1.8, "r²SCAN": 0.46}, "barrier_on_the_curves_eV": {"HSE06": 0.0, "HISS": 0.05}, "Marcus's_barrier_eV": {"HSE06": 0.0, "DD-r²SCAN": 0.19, "HISS": 0.02, "r²SCAN": 0.11}, "emitted_light_eV": {"DD-r²SCAN": 1.3, "HISS": 0.43}, "its_width_at_0_K_eV": {"DD-r²SCAN": 0.57}, "absorbed_light_that_frees_the_carrier_eV": {"HSE06": 2.71, "DD-r²SCAN": 4.54, "HISS": 3.4, "r²SCAN": 1.77}, "doubts_on_the_cross_section": "The coupling along the line is very weak, as it is where symmetry forbids it, so other vibrations, or a band just past the edge, may carry the capture. A point charge overstates the repulsion of so heavy or weakly screened a carrier.", "direct_multiphonon_cross_section_at_300_K_cm²": {"HSE06": "under 1e-24", "DD-r²SCAN": "under 1e-24", "HISS": "under 1e-24", "r²SCAN": "under 1e-24"}, "in_HSE06": {"coupling_eV_per_u½Å": 0.0036, "coupling_taken_at": "C_O–S_O(+2)", "Sommerfeld_factor_at_300_K": 4.2e-10}}, "agreement_between_methods": {"the_level_lies": {"in the gap's lower half": "HSE06, DD-r²SCAN, HISS and r²SCAN"}, "the_lower_barrier_on_the_curves_is": {"the hole's": "HSE06, DD-r²SCAN, HISS and r²SCAN"}, "the_electron's_capture_is": {"inverted": "HSE06, DD-r²SCAN, HISS and r²SCAN"}, "the_hole's_capture_is": {"inverted": "HSE06, DD-r²SCAN and HISS", "not inverted": "r²SCAN"}, "range_of_λ_among_the_hybrids_as_percent_of_its_mean": 19}, "atoms_in_HSE06": {"orbital_that_takes_the_carrier": "By Löwdin's projections at x = 0.5 and one k-point, which can make like atoms differ, it has 59% on C1 (mostly p) and 21% on S1 (mostly p), and 0% on the half of the atoms that is furthest from the defect.", "bonds_and_near_distances_that_change_most_Å_from_+2_to_+1": ["Si4–S1 2.566 → 2.279", "C1–S1 1.644 → 1.759", "Si2–C1 1.932 → 1.867", "Si1–C1 1.927 → 1.863", "Si3–S1 2.230 → 2.182", "Si4–O1 1.571 → 1.597"], "columns": "atom | place at x = 0, in Å from the defect's middle | move to x = 1, in Å | moments at x = 0 and 1, in μB | Bader charges likewise", "nearest_atoms": ["C1 | 0.17 -0.04 -0.18 | -0.06 0.03 0.00 | 0.00 0.59 | -1.22 -1.42", "S1 | -1.23 -0.39 0.61 | -0.13 0.24 0.16 | 0.00 0.14 | -0.26 -0.77", "Si1 | -0.12 1.11 -1.70 | -0.04 -0.02 0.04 | 0.00 0.05 | 3.27 3.26", "Si2 | 1.58 -1.22 0.42 | -0.14 0.01 -0.05 | 0.00 0.06 | 3.26 3.25", "Si3 | -0.50 -1.51 2.39 | -0.11 0.07 -0.03 | 0.00 0.01 | 3.26 3.25", "Si4 | -3.66 -0.92 -0.02 | 0.27 0.05 0.06 | 0.00 0.04 | 3.25 3.24", "O1 | -4.28 -1.32 1.36 | 0.08 0.04 -0.01 | 0.00 0.00 | -1.65 -1.66"]}, "curves_in_HSE06": {"columns": "x | Q in u½Å | the cell's energy in eV above its own minimum, of C_O–S_O(+2) | of C_O–S_O(+1). Brackets mark a point that the curve leaves out, as one charge's electrons are changing their state there or before it, and a dash one that wasn't obtained.", "points": ["-1.76 | -6.20 | 2.600 | (6.108)", "-1.29 | -4.52 | 1.396 | 4.638", "-0.83 | -2.94 | 0.595 | 3.213", "-0.40 | -1.40 | 0.137 | 2.010", "0.00 | 0.00 | 0.000 | 1.098", "0.25 | 0.88 | 0.056 | 0.642", "0.50 | 1.76 | 0.224 | 0.296", "0.75 | 2.64 | 0.507 | 0.077", "1.00 | 3.52 | 0.910 | 0.000", "1.34 | 4.71 | 1.657 | 0.154", "1.67 | 5.86 | 2.592 | 0.613", "2.00 | 7.02 | 3.746 | 1.408", "2.34 | 8.22 | (5.179) | 2.601"]}, "host_crystal": {"primitive_cell_Å": ["4.9192 0.0000 0.0000", "-2.4596 4.2602 0.0000", "0.0000 0.0000 5.4160"], "supercell_matrix": [[-2, 1, 0], [-2, -3, 0], [2, 1, 2]], "nearest_image_Å": 13, "means_over_directions_in_r²SCAN": {"optical_permittivity": 2.4, "static_permittivity": 4.5, "mean_longitudinal_optical_phonon_meV": 124}, "masses_of_one_band_and_valley_in_HSE06": {"electron": {"density_of_states": 0.49, "harmonic_mean": 0.49}, "hole": {"density_of_states": 4.2, "harmonic_mean": 3.0}}}, "notes_on_the_results": {"notes_with_values_in_HSE06_unless_they_name_another_method": ["This C_O–S_O(+2) lies 0.51 eV above the lowest that was found at that charge, and so is metastable. The level between the two charges' lowest states is at 1.79 eV from the valence band's edge.", "In C_O–S_O(+2), C has left its site.", "The search for starts, in HSE06 or r²SCAN, met a state well under its own lowest C_O–S_O(+2), at this charge or another, in which the host had rearranged further or another defect had formed. That state wasn't taken as a start.", "In C_O–S_O(+1), C has left its site.", "A level that involves a strongly relaxed state can depend on the cell. "]}, "run_times": ["HSE06 relaxation and search for lower electronic states in our DFT code, 4 runs (144 atoms): 19 to 25 s each on one H100.", "HSE06 in our DFT code: both charges' relaxations, the points of both curves, and the searches for lower electronic states (144 atoms): 122 s on one H100.", "HSE06 relaxation of the perfect supercell, and band edges in the primitive cell, in our DFT code (144 atoms): 15 s on one H200.", "HSE06 electron–phonon couplings with the band edges in our DFT code (144 atoms): 108 s on one H100.", "DD-r²SCAN in our DFT code: both charges' relaxations, the points of both curves, and the searches for lower electronic states (144 atoms): 201 s on one H100.", "DD-r²SCAN relaxation of the perfect supercell, and band edges in the primitive cell, in our DFT code (144 atoms): 14 s on one H200.", "HISS in our DFT code: both charges' relaxations, the points of both curves, and the searches for lower electronic states (144 atoms): 191 s on one H100.", "HISS relaxation of the perfect supercell, and band edges in the primitive cell, in our DFT code (144 atoms): 24 s on one H200.", "r²SCAN in our DFT code: both charges' relaxations, the points of both curves, and the searches for lower electronic states (144 atoms): 559 s on 32 vCPUs (Intel Xeon 6975P-C).", "r²SCAN relaxation of the perfect supercell, and band edges in the primitive cell, in our DFT code (144 atoms): 10 s on 32 vCPUs (AMD EPYC)."]}